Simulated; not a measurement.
{"formula": "Sr2GaSiP", "space_group": "P2_1/m", "property": "point defect", "of": {"defect": "Cr on Ga's site"}, "method": {"name": "HSE06 supercell at one k-point, with the atoms held where r²SCAN+rVV10 left them after a search in PBEsol, and corrected for its size", "program": "VASP 6.6.1, with our DFT code for the band gap and the permittivities, and pydefect 0.10.1 for the correction", "known_error": "Twelve levels of V to Ni in five semiconductors, none an oxide or halide, lay 0.2 eV too near the valence band on average and up to 0.75."}, "notes": ["Charges from +4 to −1 were calculated, in a supercell of 50 atoms whose images lie 10.9 Å apart. There, at one mean-value k-point, away from Γ, VASP relaxed 36 defect structures with PBEsol, and then, with r²SCAN+rVV10, the best at each charge that the defect held. A relaxation stops, often at its first step in the second functional, once it is predicted to gain under 4 meV more in the first or 8 meV in the second, and that gain is counted. One that runs out of steps may have up to 50 meV left. The size correction (after Kumagai and Oba) uses a static permittivity of 17 to 26 by axis.", "Where Cr has a partly filled d or f shell, its levels are less sure, since its structures and spins come from semilocal functionals, and a hybrid too can misplace such a shell.", "Only the nearest neighbours are listed, so longer bonds may be left out."], "caution": "The crystal's structure or ground state is in some doubt; see the notes after the results.", "values": {"host_band_gap_eV": 0.44, "stable_charges": [0, -1], "transition_levels": [{"charges": "0/-1", "above_valence_band_eV": 0.32, "below_conduction_band_eV": 0.12}]}, "structure": {"cell": {"a": 7.446, "b": 4.199, "c": 9.317, "beta": 107.5}, "sites": [["Sr", "2e", 0.1842, 0.25, 0.4029], ["Sr", "2e", 0.231, 0.25, 0.964], ["Ga", "2e", 0.5024, 0.25, 0.7344], ["Si", "2e", 0.68, 0.25, 0.3004], ["P", "2e", 0.823, 0.25, 0.8232]], "relaxed_in": "r²SCAN+rVV10", "starting_structure": "a calculated one from the Alexandria database"}, "ground_state": {"method": "r²SCAN+rVV10", "program": "our DFT code", "energy_above_hull_meV_per_atom": 102, "magnetic_order": "none"}, "notes_on_the_results": {"notes": ["VASP then ran HSE06 on three of the defect's structures and on the perfect cell, with the atoms held. Those are the states that were stable in r²SCAN or might become so, with any other spin that lay lowest in PBEsol but that neither of the two could hold, and the hybrid hasn't tested any other charge. The valence-band top is the perfect cell's highest level, moved by r²SCAN's step from its k-point to the true top, and the gap of 0.4 eV is HSE06's by our DFT code.", "As the Fermi level rises through the gap, the defect's charge goes from 0 to −1. (0/−1) lies 0.32 eV above the valence-band top and 0.12 eV below the conduction-band bottom. No positive state was found to be stable in the gap (though the crossing (+1/0) lies only 0.32 eV inside the valence band).", "Counting from the valence-band top, the study from r²SCAN+rVV10's energies, in the same gap, has (0/−1) at 0.41 eV.", "At a charge of 0, with three unpaired electrons and 86% of the atoms' spin on one Cr, it has 1 P at 2.22 Å and 2 Si at 2.45 Å, where Ga had 1 P at 2.28 Å and 2 Si at 2.47 Å. At a charge of −1, with four unpaired electrons and 90% of the atoms' spin on one Cr, it has 1 P at 2.29 Å and 2 Si at 2.54 Å, where Ga had 1 P at 2.28 Å and 2 Si at 2.47 Å.", "The remaining notes are on the crystal's structure and ground state.", "In r²SCAN+rVV10, a gap as narrow as this crystal's is often half the real one, or less."]}, "run_times": {"this_property": ["Our DFT code, r²SCAN single point, 2 runs (10 atoms): 6 s (36 k-points) and 14 s (144 k-points) on 4 vCPUs (AMD EPYC).", "Our DFT code, r²SCAN single point with band energies (10 atoms, 90 k-points, bands at 157 k-points): 9 s on 16 vCPUs (AMD EPYC).", "Our DFT code, r²SCAN single point with band energies, 2 runs (10 atoms): 15 s (90 k-points, bands at 35 k-points) and 36 s (72 k-points, bands at 4 k-points) on 4 vCPUs.", "Our DFT code, HSE06 single point with band energies, 4 runs (10 atoms, 70 k-points): from 1.9 min (bands at 4 k-points) to 9.0 min (bands at 8 k-points) on 16 vCPUs, summing to 18 min.", "Our DFT code, r²SCAN DFPT Γ-point phonons, permittivity and Born charges with their ground state (10 atoms, 144 k-points, further k-points of its own for the field's response): 3.4 min on 16 vCPUs (AMD EPYC).", "pydefect, finite-size charge corrections, 42 runs: 2 to 3 s each on 4 vCPUs, summing to 1.7 min.", "Its runs, timed or not, include those on the perfect crystal, and the semilocal search for the defect's structures."]}}